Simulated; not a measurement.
{"formula": "SmYGeI2", "space_group": "P3m1", "property": "refractive index and optical absorption", "method": {"name": "r²SCAN+rVV10 by independent particles, moved to HSE06's gap, without excitons, local fields, phonons or spin–orbit coupling", "program": "our DFT code", "known_error": "We have no test with 4f electrons held in the core, and in our tests on 54 other crystals with direct gaps over 1.2 eV, it missed the refractive index measured below the gap by 3% on average."}, "notes": ["Local fields would lower the index and the absorption most for light polarised perpendicular to its layers. In our tests on four layered semiconductors, that index less the one within the layers was 0.2 to 0.6 too high, so a large birefringence may be half the real one, and a small one many times too small or of the wrong sign. If p, d or f levels of I form a band edge, spin–orbit coupling mixes them, which can shrink the spread between polarisations. The 4f electrons of Sm are held in the core, so every transition from or to them is missing, and the real crystal can absorb light below these onsets.", "The remaining notes are on the crystal's structure and ground state.", "Sm is calculated as trivalent, with its 4f electrons held in the core, so their moment and levels are left out. Its PAW file is pslibrary's, regenerated with an added f projector that was set by agreement with VASP.", "Sm's empty 4f level may really lie below the conduction band, and narrow the gap. Sm is really divalent in salts such as its diiodide, but is held trivalent here. So this crystal may really lie above a mixture that holds Sm²⁺.", "With spin–orbit coupling a gap in r²SCAN+rVV10 is usually too narrow, so it needn't be nearer the real one than the gap without.", "The ground state's values with spin–orbit coupling are our DFT code's without it, plus the changes that VASP finds in r²SCAN, since our DFT code can't add it with our PAW files that hold 4f electrons in the core."], "caution": "Some of these results are doubtful; see the notes after them.", "structure": {"cell": {"a": 4.252, "c": 10.648}, "sites": [["Sm", "1a", 0, 0, 0], ["Y", "1b", "1/3", "2/3", 0.2962], ["Ge", "1c", "2/3", "1/3", 0.1506], ["I", "1a", 0, 0, 0.4821], ["I", "1b", "1/3", "2/3", 0.8077]], "relaxed_in": "r²SCAN+rVV10", "starting_structure": "a calculated one from the Open Quantum Materials Database"}, "values": {"refractive_index_at_long_wavelengths": 3.39, "electronic_permittivity": 11.5, "refractive_index_at_589_nm": 2.37, "refractive_index_at_589_nm_by_polarisation": {"across c": 1.98, "along c": 3.35}, "birefringence_at_long_wavelengths": 0.833, "birefringence_at_589_nm": 1.374, "abbe_number": null, "onset_of_direct_absorption_at_1_per_μm_eV": 0.87, "onset_above_band_gap_eV": 0.4, "onset_of_direct_absorption_at_10_per_μm_eV": 0.93, "direct_absorption_at_589_nm_per_μm": 28, "efficiency_of_an_ideal_solar_cell_0.5_μm_thick_by_direct_absorption_percent": 9.9}, "ground_state": {"method": "r²SCAN+rVV10", "program": "our DFT code", "energy_above_hull_meV_per_atom": 3, "magnetic_order_without_4f_moments": "none"}, "notes_on_the_results": {"notes": ["Every transition is moved up by 0.22 eV, which makes the least direct gap 0.87 eV, as in HSE06. The band gap in HSE06 is 0.47 eV, and without phonons nothing is absorbed between the two.", "The transition across r²SCAN+rVV10's least direct gap, at M, is allowed: its Kane energy 2|p|²/m is 1.33 eV, as a mean over polarisations (2.0 across c and 0.00 along c).", "Some polarisation reaches 1 per μm at 0.87 eV, and at 1.33 eV all of them do, a spread of 0.46 eV. By axis, it is first reached at 0.87 eV across c and 1.33 eV along c.", "Up to 8 eV, the mean ε₂, smoothed by 0.1 eV, has peaks of 12 at 1.1 eV, 8.1 at 4.3 eV and 9.5 at 6.1 eV.", "Light of 589 nm lies above the direct gap, so the index there is the real part of a complex one, which we haven't tested and which can change fast with the wavelength. The mean index doesn't rise from 656 nm to 486, where it is 2.77 and 2.14, so it has no Abbe number.", "Sunlight (AM1.5G) offers 66.8 mA/cm² above the band gap of 0.47 eV, of which a film 500 nm thick on a mirror, with no reflection at its front, absorbs 52.1 by direct transitions. With only the radiative loss of a perfect absorber with that gap, a film's efficiency would be 9.9%.", "Spin–orbit coupling, which is left out, may take much of so narrow a gap or invert it, which would make this spectrum's edge false.", "The onsets share the error of HSE06's gap. We have no test on a narrow gap among heavy atoms with 4f electrons in the core, and in our tests on 56 compounds of Tl, Pb or Bi, HSE06 without spin–orbit coupling missed the measured gap by 0.5 eV on average, and was usually too wide.", "The remaining notes are on the crystal's structure and ground state.", "The ground state's band edges weren't searched for again with spin–orbit coupling, so its gap with that may be too wide.", "In r²SCAN+rVV10, a gap as narrow as this crystal's is often half the real one, or less."]}, "run_times": {"this_property": ["Our DFT code, HSE06 single point with band energies, 2 runs (5 atoms, 144 k-points): 2.6 min (bands at 3 k-points) and 2.7 min (bands at 6 k-points) on 16 vCPUs (Intel Xeon).", "Our DFT code, r²SCAN+rVV10 single point with independent-particle optics (5 atoms, 243 k-points, 75 bands, k·p interpolation between the k-points): 46 s on 4 vCPUs (Intel Xeon).", "Our DFT code, r²SCAN+rVV10 single point with independent-particle optics (5 atoms, 243 k-points, 1 k-point for the optics, 19 empty bands): 34 s on 4 vCPUs (Intel Xeon).", "Together these used 90 vCPU-minutes."]}}